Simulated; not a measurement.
{"formula": "Ba5H(BO3)3", "space_group": "C222_1", "property": "spin–orbit splittings at the band edges", "method": {"name": "r²SCAN with spin–orbit coupling", "program": "dft", "known_error": "In our tests on 11 semiconductors with no atom heavier than tellurium, r²SCAN's split-off energies were typically 5% under the measured ones (in Carrier and Wei, arXiv:cond-mat/0403409), while its gaps are usually too narrow, and its spin splittings have had only one test against measurement (Sakano et al., arXiv:1205.3005)."}, "notes": ["The bands, and so the gap, were made self-consistent with spin–orbit coupling, with no atom moved.", "Coordinates of k are in the reciprocal axes of the conventional cell.", "The remaining notes are on the crystal's structure and ground state.", "The gap in r²SCAN is typically 20 to 30% too narrow, by our tests."], "structure": {"cell": {"a": 10.403, "b": 14.939, "c": 7.676}, "sites": [["Ba", "4a", 0.233, 0, 0], ["Ba", "4b", 0, 0.3645, 0.25], ["Ba", "4b", 0, 0.6432, 0.25], ["Ba", "8c", 0.1263, 0.125, 0.5411], ["H", "4b", 0, 0.0368, 0.25], ["B", "4a", 0.6322, 0, 0], ["B", "8c", 0.1989, 0.2112, 0.966], ["O", "4a", 0.4985, 0, 0], ["O", "8c", 0.1217, 0.1506, 0.8796], ["O", "8c", 0.1497, 0.2937, 0.0129], ["O", "8c", 0.174, 0.3101, 0.5041], ["O", "8c", 0.1976, 0.4968, 0.8438]], "relaxed_in": "r²SCAN", "starting_structure": "a guess, made by putting other elements into another crystal's structure, and relaxing or resizing it with learned potentials"}, "values": {"r²SCAN_gap_without_the_coupling_eV": 4.17, "r²SCAN_gap_with_the_coupling_eV": 4.17, "valence_top_at": "zone-boundary point k = (0, 1, 0)", "conduction_bottom_at": "near k = (0, 0.5, 0)", "valence_spin_splitting_meV": 0, "valence_spin_splitting_coefficient_α_eV_Å": "under 0.05", "conduction_spin_splitting_meV": 12}, "ground_state": {"method": "r²SCAN", "program": "dft", "energy_above_hull_meV_per_atom": 0, "magnetic_order": "none"}, "notes_on_the_results": {"notes": ["Without the coupling, neither edge is a threefold level that lies clear of the other bands, so no split-off energy is given.", "Spins at the valence edge: the band's two branches lie within 1 meV of each other. Near the zone-boundary point k = (0, 1, 0) they have no splitting that is linear in k, or one with a coefficient under 0.05 eV Å.", "Spins at the conduction edge: the band's two branches lie 12 meV apart, with their spins along [0 1 0]. The edge is a valley away from the k-points at which time reversal makes them meet, so it has no linear coefficient. Of such points the band comes nearest to the edge at Γ, 24 meV higher, near which its branches part by 2αk, with α of 0.05 eV Å along [0 1 0], under 0.05 along [1 0 0], and next to nothing at right angles to both."]}, "run_times": {"this_property": ["r²SCAN+SOC single point with band energies (36 atoms, 3×3×3 k-mesh, with a search for the band edges over many further k-points): 1.8 min on 16 vCPUs (AMD EPYC)."]}}